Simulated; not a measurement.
{"formula": "Li3CmTe3", "space_group": "R-3", "property": "band gap", "method": {"name": "HSE06, without phonons or spin–orbit coupling, but for the values that name the coupling", "program": "dft", "known_error": "We have no test on such magnets, and in our tests on four magnetic dioxides of actinides HSE06 missed the measured gap by 0.3 eV on average."}, "notes": ["That is with the moments along c, and is only an estimate, since a magnet's band edges may be other states in the two methods.", "Coordinates of k are in the reciprocal axes of the conventional cell.", "The remaining notes are on the crystal's structure and ground state.", "Nearly all the compounds of Cm from which the hull is built are copies of like elements' compounds, so a missing competing phase is likelier than usual.", "r²SCAN+rVV10 can choose the wrong magnetic order, or give one to a crystal that really has none."], "values": {"band_gap_eV": 2.6, "gap_type": "indirect", "valence_top_at": "Γ", "conduction_bottom_at": "zone-boundary point k = (0.5, 0, 0.5)", "least_direct_gap_eV": 3.06, "least_direct_gap_at": "zone-boundary point k = (0.5, 0, 0.5)", "band_gap_with_spin_orbit_eV": 2.1}, "structure": {"cell": {"a": 7.888, "c": 21.867}, "sites": [["Li", "18f", 0.0058, 0.317, 0.1223], ["Cm", "6c", 0, 0, 0.3341], ["Te", "18f", 0.0032, 0.3527, 0.9177]], "relaxed_in": "r²SCAN+rVV10", "starting_structure": "a guess, made by putting other elements into another crystal's structure, with its cell estimated from like compounds, by learned potentials and a fit to DFT's volumes"}, "ground_state": {"method": "r²SCAN+rVV10", "program": "dft", "energy_above_hull_meV_per_atom": 25, "band_gap_eV": 2.09, "band_gap_with_spin_orbit_eV": 1.59, "magnetic_order": "antiferromagnetic"}, "notes_on_the_results": {"notes": ["The gap with spin–orbit coupling is HSE06's, less the 0.50 eV that the coupling takes from the gap in r²SCAN+rVV10 on this structure."]}, "run_times": {"this_property": ["HSE06 single point with band energies (14 atoms, 25 k-points, bands at 3 k-points, spin-polarised): 5.0 min on 16 vCPUs (Intel Xeon)."]}}